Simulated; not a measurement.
{"formula": "ErAgTe2", "space_group": "P-42_1m", "property": "band gap under pressure", "method": {"name": "r²SCAN+rVV10, from cells of slightly less and more volume with the shape and atoms relaxed, at 0 K", "program": "our DFT code", "known_error": "In our tests of r²SCAN on nine mostly stiff crystals without moments, the gap's dE/d ln V was on average 1.0 eV from the measured one and its dE/dP 7 meV per GPa, though a soft crystal's error per GPa can be many times that; none of those tests used our PAW files with 4f in the core."}, "notes": ["With 4f held in the core, the band edges are those of the other electrons, and the real crystal may have a 4f level between them.", "The slopes leave out spin–orbit coupling, which can change them.", "The remaining notes are on the crystal's structure and ground state.", "Only estimates put some other structures of this formula higher, so one may still be lower. They rest partly on a stored DFT result in VASP's r²SCAN+rVV10, shifted by a fit to the scale of our DFT code's r²SCAN+rVV10, and partly on a structure that a learned potential relaxed, and DFT didn't.", "Er is calculated as trivalent, with its 4f electrons held in the core, so their moment and levels are left out. Its PAW file is pslibrary's, regenerated with an added f projector that was set by agreement with VASP.", "r²SCAN+rVV10 puts Cu's and Ag's filled d levels too high, so such a compound's gap is typically 0.6 to 1.1 eV too narrow, and can close.", "The ground state's values with spin–orbit coupling are our DFT code's without it, plus the changes that VASP finds in r²SCAN, since our DFT code can't add it with our PAW files that hold 4f electrons in the core."], "caution": "Some of these results are doubtful; see the notes after them.", "structure": {"cell": {"a": 7.056, "c": 4.588}, "sites": [["Ag", "2a", 0, 0, 0], ["Er", "2c", 0, 0.5, 0.1968], ["Te", "4e", 0.2026, 0.7026, 0.7096]], "relaxed_in": "r²SCAN+rVV10", "starting_structure": "a calculated one from the Materials Project"}, "values": {"gap_slope_with_pressure_meV_per_GPa": -23.3, "gap_slope_with_log_volume_eV": 1.16, "least_direct_gap_slope_with_log_volume_eV": 0.83, "hydrostatic_bulk_modulus_GPa": 49.8}, "ground_state": {"method": "r²SCAN+rVV10", "program": "our DFT code", "energy_above_hull_meV_per_atom": 0, "band_gap_eV": 1.05, "band_gap_with_spin_orbit_eV": 0.98, "magnetic_order_without_4f_moments": "none"}, "notes_on_the_results": {"notes": ["With 2% less and more volume (steps of 0.02 in ln V), and the shape and atoms relaxed, the pressure changes by +1.03 and −0.96 GPa, which is a bulk modulus of 49.8 GPa. Each 1% of volume changes a by 0.33% and c by 0.34%.", "The r²SCAN+rVV10 gap changes by −25 meV when squeezed and by +21 meV when stretched, so dE/d ln V is 1.16 eV and dE/dP is −23.3 meV per GPa.", "The least direct gap changes by −19 meV when squeezed and by +14 meV when stretched, so its dE/d ln V is 0.83 eV and its dE/dP is −16.7 meV per GPa.", "A slope of under 1 eV in the volume is within the method's error, so even its sign is unsure."]}, "run_times": {"this_property": ["Our DFT code, r²SCAN+rVV10 relaxation in a fixed cell, 5 runs (8 atoms, 160 k-points): from 7 s (1 step) to 21 s (5 steps) on 16 vCPUs (AMD EPYC), summing to 73 s.", "Our DFT code, r²SCAN+rVV10 single point with band energies, 3 runs (8 atoms, 48 k-points): from 19 s (bands at 29 k-points) to 21 s (bands at 33 k-points) on 4 vCPUs (AMD EPYC), summing to 61 s.", "Together these used 24 vCPU-minutes."]}}